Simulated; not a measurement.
{"formula": "LaRu2PN", "space_group": "Cmcm", "property": "plasma frequency and Fermi velocity", "method": {"name": "r²SCAN", "program": "The DFT code and BoltzTraP2 26.3.1", "known_error": "In our tests on 28 metals, its plasma frequencies missed the measured ones by 13% in the median and were mostly too high, most of all in the magnets Fe and FeSn, at 1.7 and 2.6 times the measured."}, "notes": ["BoltzTraP2 interpolated the bands from 565 irreducible k-points. The sums over the Fermi surface are at 300 K, without spin–orbit coupling. The plasma frequency is Drude's, unscreened. All electrons are taken to have one mean free path λ, which isn't calculated. Correlations that make electrons heavier are left out."], "structure": {"cell": {"a": 3.805, "b": 11.257, "c": 7.098}, "sites": [["La", "4c", 0, 0.4571, 0.25], ["Ru", "8f", 0, 0.1688, 0.0535], ["P", "4c", 0, 0.7287, 0.25], ["N", "4a", 0, 0, 0]], "relaxed_in": "r²SCAN", "starting_structure": "a calculated one, made by putting other elements into a structure from the Materials Project or the Crystallography Open Database and relaxing it with the learned potential PET-OMat"}, "values": {"plasma_frequency_eV": 3.62, "rms_fermi_velocity_1e5_m_per_s": 3.56, "resistivity_times_mean_free_path_1e-16_ohm_m2": 14.5, "lowest_plasma_frequency_eV": 2.97, "highest_plasma_frequency_eV": 3.91, "resistivity_times_mean_free_path_along_best_axis_1e-16_ohm_m2": 12.7, "resistivity_times_mean_free_path_along_worst_axis_1e-16_ohm_m2": 20.2}, "ground_state": {"method": "r²SCAN", "program": "dft", "energy_above_hull_meV_per_atom": 188, "magnetic_order": "none"}, "notes_on_the_results": {"notes": ["The plasma frequency is 3.91 eV along b, 3.90 along c and 2.97 along a, with a root mean square of 3.62. On their own k-mesh, these sums have 0.60 states per eV and atom at the Fermi level.", "The resistivity times λ is 12.7 × 10⁻¹⁶ Ω m² along c, 12.7 along b and 20.2 along a, with a harmonic mean of 14.5."]}, "run_times": {"this_property": ["r²SCAN single point with band energies, 5 runs (10 atoms, 300 k-points): from 9 s (bands at 99 k-points) to 19 s (bands at 565 k-points) on 16 vCPUs (AMD EPYC), summing to 68 s.", "BoltzTraP2, band interpolation and Boltzmann transport, 3 runs (10 atoms, 6 bands): from 4 s (99 irreducible k-points) to 6 s (565 irreducible k-points) on 4 vCPUs (Intel Xeon), summing to 15 s.", "Together these used 19 vCPU-minutes."]}}